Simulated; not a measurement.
{"formula": "Sc8Sn2Te", "space_group": "C2/m", "property": "Mössbauer parameters", "of": {"nucleus": "119Sn"}, "method": {"name": "r²SCAN", "program": "dft", "known_error": "In our tests its isomer shifts missed 27 measured ones by 0.12 mm/s on average, and its splittings were typically a quarter off, and too large for tin(II)."}, "notes": ["The parameters are for atoms at rest. Velocities are for the γ ray of 23.87 keV. The splitting has the sign of eQVzz, for the excited level's tabulated quadrupole moment Q of −132 mb (Stone, IAEA, INDC(NDS)-0833, 2021).", "The hyperfine field rests on the calculated magnetic order, leaves out its orbital and dipolar parts, and isn't given as a value. At Sb in Pd₂MnSb it was 15% too large (Phys. Rev. C 13, OSTI 7362589).", "The isomer shift is against CaSnO₃ or SnO₂, from the density at the nucleus by a straight line that is fitted to the measured shifts of 27 sites. How well it ranks similar crystals hasn't been tested.", "Spin–orbit coupling is left out, which can move the gradients at and beside Sn and Te. In our tests it moved some heavy elements' by next to nothing, and Bi's in Bi₂Se₃ by over half.", "The gradients are those of the magnetic state, whose order, uneven filling of the orbitals or slight distortion can give a site a gradient or an asymmetry that the structure's symmetry forbids."], "caution": "The crystal's structure or ground state is in some doubt; see the notes after the results.", "structure": {"cell": {"a": 17.298, "b": 4.818, "c": 6.254, "beta": 91.24}, "sites": [["Sc", "4i", 0.0922, 0, 0.4406], ["Sc", "4i", 0.1628, 0, 0.916], ["Sc", "4i", 0.2808, 0, 0.3505], ["Sc", "4i", 0.4654, 0, 0.261], ["Sn", "4i", 0.332, 0, 0.8098], ["Te", "2a", 0, 0, 0]], "relaxed_in": "r²SCAN", "starting_structure": "a calculated one from the Alexandria database"}, "values": {"sites": {"Sn": {"isomer_shift_mm_per_s": 1.76, "quadrupole_splitting_mm_per_s": 0.56, "Vzz_1e21_V_per_m2": -6.33, "asymmetry": 0.61, "Vzz_axis": "along b", "contact_hyperfine_field_T": null}}}, "ground_state": {"method": "r²SCAN", "program": "dft", "energy_above_hull_meV_per_atom": 111, "magnetic_order": "antiferromagnetic", "kind_of_order_is_decided_in_this_method": false}, "notes_on_the_results": {"notes": ["At Sn the calculation gives a contact hyperfine field of size 4.0 T.", "By Löwdin's projections, Sn's valence shell holds 1.46 s and 3.54 p electrons, of which the p orbital along the axis of Vzz holds 1.22 electrons, and the two across it 1.16 each on average. These counts move charge from anions to cations, so they compare only between sites with like neighbours, and to about 0.03 electron. In our tests an imbalance of under 0.2 electron followed the gradient poorly. In a few test crystals an s electron was worth about +3.6 mm/s of shift, and a p electron −0.4.", "The remaining notes are on the crystal's structure and ground state.", "The magnetic order is undecided, since the lowest states are too close to rank with confidence. DFT often gives a metal weak moments that the real one lacks, so this one's may not be real."]}, "run_times": {"this_property": ["r²SCAN single point with electric field gradients, 2 runs (22 atoms, spin-polarised): 3.2 min (160 k-points) and 4.4 min (360 k-points) on 16 vCPUs.", "r²SCAN single point (22 atoms, 160 k-points, spin-polarised): 3.1 min on 16 vCPUs (AMD EPYC).", "Together these used 2.9 vCPU-hours."]}}